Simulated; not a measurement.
{"formula": "Ba2GdMoO6", "space_group": "C2/m", "property": "magnetic ground state among collinear orders", "method": {"name": "r²SCAN+U (U = 2.7 eV on Mo)", "program": "dft", "known_error": "On oxides and halides with a U in our tests, it told rightly whether a magnet has a net moment or is an antiferromagnet in 158 of 184, missed measured ordered moments by 0.3 μB on average, and gave an order to 10 of 11 that really have none. Its competing phases and elements may have used one too. Put on one zero, their energies agreed within 0.13 meV per atom in nine of ten, but about one magnetic run in fifty ended in another state."}, "notes": ["The moments are spins alone, and a site's is that within a sphere whose radius is about 0.4 of its atom's shortest bond. That holds only a third to three quarters of a 4d or 5d ion's spin.", "A label such as O2 counts that element's sites, in the structure's order.", "The gap in r²SCAN+U may be too narrow, but a U on Mo or W can also open a gap in a crystal that is really a metal."], "caution": "Some of these results are doubtful; see the notes after them.", "values": {"magnetic_order": "antiferromagnetic", "kind_of_order_is_decided_in_this_method": true, "net_moment_μB_per_formula_unit": 0.0, "site_moments_μB": {"Gd": [6.83, -6.83], "Mo": [0.52, -0.52], "O2": [0.03, -0.03]}, "list_of_orders": [{"order": "spins opposed in all of the Mo–Mo pairs at 5.94 Å, all at 5.96 Å, none at 5.98 Å and none of the Gd–Mo pairs at 4.17 Å", "energy_meV_per_magnetic_atom": -8.7}, {"order": "the ground state's order (spins opposed in none of the Mo–Mo pairs at 5.94 Å, none at 5.96 Å, all at 5.98 Å and none of the Gd–Mo pairs at 4.17 Å)", "energy_meV_per_magnetic_atom": -8.2}, {"order": "spins opposed in all of the Mo–Mo pairs at 5.94 Å, all at 5.96 Å, none at 5.98 Å and all of the Gd–Mo pairs at 4.17 Å", "energy_meV_per_magnetic_atom": -7.3}, {"order": "Gd opposed to Mo (spins opposed in none of the Mo–Mo pairs at 5.94 Å, none at 5.96 Å, none at 5.98 Å and all of the Gd–Mo pairs at 4.17 Å)", "energy_meV_per_magnetic_atom": -3.2}, {"order": "parallel spins", "energy_meV_per_magnetic_atom": 0}]}, "structure": {"cell": {"a": 8.336, "b": 8.566, "c": 5.948, "beta": 134.45}, "sites": [["Ba", "4g", 0, 0.2516, 0], ["Gd", "2c", 0, 0, 0.5], ["Mo", "2d", 0, 0.5, 0.5], ["O", "4h", 0, 0.2642, 0.5], ["O", "4i", 0.2419, 0, 0.438], ["O", "4i", 0.2963, 0, 0.0289]], "relaxed_in": "r²SCAN+U (U = 2.7 eV on Mo)", "starting_structure": "a calculated one from the Materials Project"}, "ground_state": {"method": "r²SCAN+U", "program": "dft", "energy_above_hull_meV_per_atom": 0}, "notes_on_the_results": {"notes": ["By their coarse meshes of k-points, the list's energies can be several meV off.", "The crystal's relaxation began in space group P-1 with 10 atoms in the primitive cell, and ended within 0.03 Å of the higher symmetry of space group C2/m.", "Mo spins are parallel out to 5.95 Å, and opposed in all of the Mo–Mo pairs at 5.98 Å and in all at 6.03 Å. Gd spins are parallel out to 5.95 Å, and opposed in all of the Gd–Gd pairs at 5.98 Å and in all at 6.03 Å. The spins form alternating (010) layers, 4.3 Å apart.", "This is the lowest state found from ten collinear starts. The list's distances and energies, per Gd or Mo atom, are from rougher runs with fewer k-points, on the structure relaxed from parallel spins. With the two compared states relaxed and with the full k-points, this state lies 8.8 meV per Gd or Mo atom below parallel spins. The order that is lowest in the list has no final run to set against this one, so the pattern of the opposed spins is in doubt. The list leaves out further states, from −6.7 up.", "The electrons with a U may settle in several states, and this is the lowest that a search found in this cell."]}}